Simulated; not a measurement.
{"formula": "CuIn2PSe2", "space_group": "I-4m2", "property": "Seebeck coefficient against doping and temperature", "of": {"carriers": "holes"}, "method": {"name": "Boltzmann equation at a constant relaxation time, on r²SCAN's bands with spin–orbit coupling and without rVV10", "program": "The DFT code and BoltzTraP2 26.3.1", "known_error": "In our tests on six undoped semimetals at 300 K, it had the wrong sign in four, and missed the measured coefficients by 9 to 177 μV/K. In later tests with the DFT code on ScAs and WSi₂, whose bands overlap by over 1 eV, it had the right signs, and missed their small coefficients by up to 7 μV/K. In our tests on 18 doped crystals with gaps under 1 eV in r²SCAN, it missed 76 measured coefficients by 24 μV/K in the median, and nine in ten by under 100. Our checks add no k-points between the lines that a note describes, so a value can occasionally be off by several times what they show, above all where many bands cross near an edge, as in a supercell."}, "notes": ["The undoped values hang on the gap, and the coefficient above all on the assumption that electrons and holes have the same relaxation time.", "Each mass is that of one parabolic band with as many holes and the same conductivity or Seebeck coefficient. Those are of the holes alone, and count the undoped crystal's own among them.", "The values without an axis are for grains of all orientations side by side.", "While one sign of carrier conducts, the coefficient depends on how the relaxation time changes with energy, and not on its length. The second set of values has scattering in proportion to the density of states, which in doped crystals missed measurements by more, nearly always falling short, and sometimes had the wrong sign.", "Doping only moves the Fermi level in the static crystal's bands, which is crude at 10²¹ per cm³. Phonon drag and polarons are left out, and whether the crystal can be so doped or so heated isn't calculated.", "The remaining notes are on the crystal's structure and ground state.", "r²SCAN+rVV10 puts Cu's and Ag's filled d levels too high, so such a compound's gap is typically 0.6 to 1.1 eV too narrow, and can close."], "caution": "Some of these results are doubtful; see the notes after them.", "values": {"net_doping_per_cm3": [1e+18, 1e+19, 1e+20, 1e+21], "seebeck_coefficient_microvolt_per_K": {"300 K": [null, 350, 187, 64], "600 K": [-88, 122, 274, 120], "900 K": [-79, -26, 267, 161]}, "seebeck_coefficient_with_scattering_by_density_of_states_microvolt_per_K": {"300 K": [null, null, null, 22], "600 K": [null, null, -201, 40], "900 K": [null, null, null, null]}, "seebeck_coefficient_by_axis_microvolt_per_K": {"a": {"300 K": [null, 352, 188, 71], "600 K": [-75, 151, 283, 129], "900 K": [-65, -1, 286, 169]}, "c": {"300 K": [null, 346, 183, 41], "600 K": [-112, 54, 247, 82], "900 K": [-108, -79, 202, 124]}}, "conductivity_over_relaxation_time_1e18_per_ohm_m_s": {"300 K": [null, 0.31, 3.0, 26], "600 K": [0.77, 0.59, 2.7, 24], "900 K": [2.0, 1.7, 2.7, 21]}, "conductivity_over_relaxation_time_by_axis_1e18_per_ohm_m_s": {"a": {"300 K": [0.067, 0.34, 3.3, 30], "600 K": [0.76, 0.62, 3.1, 28], "900 K": [2.0, 1.7, 3.2, 26]}, "c": {"300 K": [null, 0.25, 2.4, 18], "600 K": [0.78, 0.52, 2.0, 14], "900 K": [2.1, 1.6, 1.9, 12]}}, "undoped_seebeck_coefficient_microvolt_per_K": {"300 K": null, "600 K": -101, "900 K": -84}, "undoped_seebeck_coefficient_with_scattering_by_density_of_states_microvolt_per_K": {"300 K": null, "600 K": null, "900 K": -50}, "undoped_seebeck_coefficient_by_axis_microvolt_per_K": {"a": {"300 K": null, "600 K": -92, "900 K": -70}, "c": {"300 K": null, "600 K": -120, "900 K": -110}}, "undoped_conductivity_over_relaxation_time_1e18_per_ohm_m_s": {"300 K": null, "600 K": 0.85, "900 K": 2.1}, "undoped_conductivity_over_relaxation_time_by_axis_1e18_per_ohm_m_s": {"a": {"300 K": 0.12, "600 K": 0.84, "900 K": 2.1}, "c": {"300 K": null, "600 K": 0.87, "900 K": 2.1}}, "undoped_carriers_of_each_sign_per_cm3": {"300 K": 2.1e+17, "600 K": 2.4e+18, "900 K": 8.2e+18}, "fermi_level_below_the_valence_band_top_eV": {"300 K": [-0.09, -0.03, 0.05, 0.19], "600 K": [-0.2, -0.13, -0.01, 0.17], "900 K": [-0.28, -0.23, -0.08, 0.13]}, "conductivity_mass_in_electron_masses": {"300 K": [null, 0.92, 0.94, 1.1], "600 K": [1.0, 1.0, 1.0, 1.2], "900 K": [1.2, 1.2, 1.2, 1.3]}, "seebeck_mass_in_electron_masses": {"300 K": [null, 1.6, 1.8, 2.2], "600 K": [2.0, 2.0, 2.1, 2.3], "900 K": [2.2, 2.2, 2.2, 2.3]}, "highest_power_factor_over_relaxation_time_1e10_W_per_m_K2_s": {"300 K": null, "600 K": 35, "900 K": 56}, "doping_at_that_power_factor_per_cm3": {"300 K": null, "600 K": 7e+20, "900 K": 1e+21}, "seebeck_coefficient_at_that_power_factor_microvolt_per_K": {"300 K": null, "600 K": 141, "900 K": 161}, "gap_of_these_bands_eV": 0.12}, "structure": {"cell": {"a": 4.131, "c": 17.335}, "sites": [["Cu", "2a", 0, 0, 0], ["In", "4e", 0, 0, 0.3352], ["P", "2c", 0, 0.5, 0.25], ["Se", "4f", 0, 0.5, 0.5722]], "relaxed_in": "r²SCAN+rVV10", "starting_structure": "a calculated one, made by putting other elements into a structure from the Materials Project or the Crystallography Open Database and relaxing it with the learned potential PET-OMat"}, "ground_state": {"method": "r²SCAN+rVV10", "program": "dft", "energy_above_hull_meV_per_atom": 12, "magnetic_order": "none"}, "notes_on_the_results": {"notes": ["The undoped crystal's own electrons and holes change the coefficient by 10 μV/K or more up to 10¹⁸ per cm³ at 300 K, up to 10¹⁹ at 600 K and up to 10²⁰ at 900 K, and the second set's often at heavier doping and lower temperature too. Those values, of which some even have their sign reversed, hang on the gap, and on giving electrons and holes the same relaxation time. r²SCAN usually makes a gap too narrow. HSE06 gives these bands a gap of 0.77 eV.", "The bands have a gap of 0.12 eV, against a gap of 0.14 eV without spin–orbit coupling. A narrow gap or an overlap can change much with the method, and these results with it.", "Within 0.3 eV of their top, the valence bands have maxima at Γ (one valley), at Γ (one valley, 0.02 eV lower) and at Γ (one valley, 0.10 eV lower).", "The sums count the calculated bands' states within 1.2 eV of the band edges, with BoltzTraP2's limit on the Fermi function's argument (fd._FD_XMAX) set to 60. For the second set, our script finds the mean squared velocity at each energy in bins of 0.005 meV, on up to eight randomly shifted k-meshes.", "BoltzTraP2 interpolated the bands from 380 k-points that symmetry leaves distinct, and misses further points near the edges by about 1 meV. The crystal's lattice planes lie up to 8.7 Å apart, so each k-point near a band edge was put on a line of 12 across the zone, at right angles to those planes. As a check, the sums were repeated with lines of half as many, and with a Fourier series that is smoother from one line to the next, and on a coarser mesh of the interpolated bands, each time with other random shifts. That changes the given tables of Seebeck coefficients and conductivities by 5% or less, with a coefficient's size taken as at least 86 μV/K and at most 500. Any that it changes by over 5%, or doesn't give, is null, as is an axis's coefficient wherever its conductivity is. So is any mass or power factor that rests on one, or itself changes by over 10%, or whose best doping isn't settled.", "The highest power factor is sought among the dopings of 10¹⁷ to 10²¹ per cm³ that give the coefficient the carriers' own sign, and leave the Fermi level within 0.5 eV of the gap. At 900 K it is still rising at one of those limits."]}, "run_times": {"this_property": ["r²SCAN single point, 2 runs (6 atoms): 7 s (64 k-points) and 10 s (243 k-points) on 4 vCPUs (AMD EPYC).", "r²SCAN single point with band energies, 2 runs (6 atoms, 144 k-points): 8 s (bands at 3 k-points) and 15 s (bands at 87 k-points) on 4 vCPUs (AMD EPYC).", "r²SCAN+SOC single point with band energies, 3 runs (6 atoms, 147 k-points): from 19 s (bands at 30 k-points) to 24 s (bands at 89 k-points) on 16 vCPUs (AMD EPYC), summing to 63 s.", "r²SCAN+SOC single point with band energies, 2 runs (6 atoms, 147 k-points): 30 s (bands at 12 k-points) and 89 s (bands at 230 k-points) on 4 vCPUs.", "BoltzTraP2, band interpolation and Boltzmann transport, 4 runs (6 atoms, 8 bands): from 14 s to 47 s (both of those: 380 irreducible k-points) on 4 vCPUs (AMD EPYC), summing to 1.8 min.", "BoltzTraP2, band interpolation and search for valleys (6 atoms, 8 bands, 156 irreducible k-points): 17 s on 4 vCPUs (AMD EPYC).", "Together these used 36 vCPU-minutes."]}}